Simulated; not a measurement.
{"formula": "Ag2Pd(NO2)4", "space_group": "P2_1/c", "property": "surface energy and band edges", "of": {"face": "(0 1 0)", "termination": "Ag, with O (out of NO2) at 0.66 Å, O at 0.94 Å, NO (out of NO2) at 1.71 Å, N at 1.88 Å, O at 2.32 Å and Pd at 3.14 Å beneath it as cut"}, "method": {"name": "r²SCAN on a slab, with HSE06 for the band edges that are marked so", "program": "dft", "known_error": "In our tests on ten faces, ionisation energies were on average 0.4 eV off in HSE06 and 0.8 in r²SCAN, and up to 1.1 and 1.7 too low (MgO), and seven faces' affinities 0.3 and 0.4 eV off on average, and up to 0.9 and 1.2; the surface energy is untested."}, "notes": ["The band edges are the crystal's own, and leave out the face's states in the gap.", "The cut isn't flat, but goes round some atoms.", "The cut breaks 11.2 Ag–O (2.51 to 2.68 Å) bonds per nm², besides 7.5 Ag–O (2.72 to 2.94 Å) contacts, for the two new faces together.", "The slab is bare and stoichiometric. A learned potential (PET-OMat) chose its cut and starting positions, from which r²SCAN relaxed it, with its middle held. A reconstruction may have been missed.", "The remaining notes are on the crystal's structure and ground state.", "r²SCAN puts Cu's and Ag's filled d levels too high, so such a compound's gap is typically 0.8 to 1.5 eV too narrow, and can close."], "values": {"surface_energy_J_per_m2": 0.3, "ionisation_energy_eV": 5.16, "electron_affinity_eV": 2.98, "ionisation_energy_hse06_eV": 5.9, "electron_affinity_hse06_eV": 2.36, "gap_at_face_eV": 1.82, "empty_surface_states_below_conduction_bottom_eV": 0.35, "tensile_surface_stress_averaged_over_directions_N_per_m": -0.3, "outer_atoms_move_out_from_slab_middle_A": {"Ag": -0.34}}, "structure": {"cell": {"a": 7.581, "b": 14.818, "c": 8.542, "beta": 124.35}, "sites": [["Ag", "4e", 0.1437, 0.1593, 0.0726], ["Ag", "4e", 0.2767, 0.5814, 0.2688], ["Pd", "4e", 0.2956, 0.6304, 0.8388], ["N", "4e", 0.0682, 0.5351, 0.772], ["N", "4e", 0.1404, 0.7177, 0.908], ["N", "4e", 0.4453, 0.5454, 0.7597], ["N", "4e", 0.4678, 0.2211, 0.5811], ["O", "4e", 0.0351, 0.6869, 0.9649], ["O", "4e", 0.0914, 0.0182, 0.3916], ["O", "4e", 0.1016, 0.0326, 0.8902], ["O", "4e", 0.1397, 0.6993, 0.3864], ["O", "4e", 0.2945, 0.2127, 0.4297], ["O", "4e", 0.4552, 0.0367, 0.2944], ["O", "4e", 0.4677, 0.0749, 0.8151], ["O", "4e", 0.5045, 0.717, 0.3084]], "relaxed_in": "r²SCAN", "starting_structure": "a calculated one from the Materials Project", "slab": {"atoms": 120, "thickness_A": 29.6, "surface_cell": {"a": 7.58, "b": 7.57, "gamma": 68.6}}}, "ground_state": {"method": "r²SCAN", "program": "dft", "energy_above_hull_meV_per_atom": 71, "magnetic_order": "none"}, "run_times": {"this_property": ["The learned potential PET-OMat, first guess at the structure, which DFT may not use (60 atoms): 17 s on 4 vCPUs (AMD EPYC).", "The learned potential PET-OMat, screening and relaxations of candidate slabs, 4 runs: from 3.8 min (at most 128 atoms, 1 face) to 26 min (at most 200 atoms, 7 faces) on 16 vCPUs, summing to 46 min.", "r²SCAN relaxation in a fixed cell, 7 runs (cell with vacuum): from 49 s (60 atoms, 9 k-points, 9 steps) to 3.5 min (120 atoms, 3 k-points, 17 steps) on 16 vCPUs, summing to 14 min.", "r²SCAN single point, 12 runs: from 9 s (60 atoms, 24 k-points) to 1.7 min (180 atoms, 6 k-points, cell with vacuum) on 16 vCPUs, summing to 6.2 min.", "r²SCAN single point with band energies, 5 runs: from 10 s (60 atoms, 12 k-points, bands at 1 k-point) to 14 min (180 atoms, 6 k-points, bands at 17 k-points, cell with vacuum) on 16 vCPUs, summing to 24 min.", "HSE06 single point with band energies (60 atoms, 12 k-points, bands at 4 k-points): 50 s on 32 vCPUs (Intel Xeon).", "HSE06 single point, 2 runs (cell with vacuum): 40 s (60 atoms, 4 k-points) and 89 s (120 atoms, 2 k-points) on 16 vCPUs (AMD EPYC).", "Together these used 25 vCPU-hours.", "These runs were for 4 cuts of its faces together."]}}